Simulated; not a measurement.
{"formula": "SrMg2NiF8", "space_group": "Cmmm", "property": "surface energy and band edges", "of": {"face": "(1 1 1)", "termination": "half a plane of NiF2, with F at 0.65 Å beneath it as cut"}, "method": {"name": "r²SCAN+U (U = 2.4 eV on Ni) on a slab", "program": "dft"}, "notes": ["The cut leaves half of one plane on each side, and a face that ends in a whole plane can have very different values.", "The cut breaks 7.6 Mg–F (1.95 to 2.08 Å), 5.1 Ni–F (2.00 to 2.11 Å) and 2.5 Sr–F (2.35 Å) bonds per nm², for the two new faces together.", "With a U, the d or f electrons at a face may have several states, and no other was sought.", "The slab is bare and stoichiometric. A learned potential (PET-OMat) chose its cut and starting positions, from which r²SCAN+U relaxed it.", "The remaining notes are on the crystal's structure and ground state.", "In our tests on five chlorides and bromides, the gap in r²SCAN with a U was up to 1.5 eV too narrow. We have tested no fluoride, whose gap may be several eV too narrow.", "r²SCAN+U can choose the wrong magnetic order, or give one to a crystal that really has none."], "caution": "Some of these results are doubtful; see the notes after them.", "structure": {"cell": {"a": 6.789, "b": 7, "c": 6.477}, "sites": [["Sr", "2a", 0, 0, 0], ["Mg", "4l", 0, 0.5, 0.2648], ["Ni", "2d", 0, 0, 0.5], ["F", "4i", 0, 0.3327, 0], ["F", "4j", 0, 0.3014, 0.5], ["F", "8o", 0.2129, 0, 0.2864]], "relaxed_in": "r²SCAN+U (U = 2.4 eV on Ni)", "starting_structure": "a calculated one from the Alexandria database", "slab": {"atoms": 96, "thickness_A": 15.6, "surface_cell": {"a": 8.11, "b": 9.75, "gamma": 91.1}}}, "values": {"surface_energy_J_per_m2": null, "ionisation_energy_eV": null, "electron_affinity_eV": null}, "ground_state": {"method": "r²SCAN+U", "program": "dft", "energy_above_hull_meV_per_atom": 94, "magnetic_order": "antiferromagnetic", "kind_of_order_is_decided_in_this_method": false}, "notes_on_the_results": {"notes": ["More than 3.5 Å below the face, neighbouring atoms move 0.8 Å against each other as the slab relaxes, so it may no longer be a piece of this crystal. So its figures are unreliable, and none is given as a value.", "The remaining notes are on the crystal's structure and ground state.", "The magnetic order is undecided, since the lowest states are too close to rank with confidence.", "The gap depends on the order: in r²SCAN+U and on the same k-points, another state, with a net moment of 2.0 μB per formula unit, has a gap that is 0.14 eV narrower."], "on_the_method": {"known_error": "None applies, since it gives no value."}}, "run_times": {"this_property": ["The learned potential PET-OMat, first guess at the structure, which DFT may not use (24 atoms): 10 s on 4 vCPUs (Intel Xeon).", "The learned potential PET-OMat, screening and relaxations of candidate slabs, 4 runs: from 2.0 min (at most 96 atoms, 1 face) to 8.1 min (at most 200 atoms, 5 faces) on 16 vCPUs (AMD EPYC), summing to 20 min.", "r²SCAN+U relaxation in a fixed cell, 7 runs (spin-polarised, cell with vacuum): from 35 s (72 atoms, 4 k-points, 6 steps) to 3.0 min (120 atoms, 4 k-points, 5 steps) on 16 vCPUs, summing to 12 min.", "r²SCAN+U single point, 14 runs (spin-polarised): from 9 s (24 atoms, 63 k-points) to 3.6 min (48 atoms, 15 k-points, cell with vacuum) on 16 vCPUs, summing to 14 min.", "r²SCAN+U single point with band energies, 3 runs (spin-polarised, cell with vacuum): from 65 s (120 atoms, 9 k-points, bands at 10 k-points) to 5.1 min (72 atoms, 15 k-points, bands at 29 k-points) on 16 vCPUs, summing to 10 min.", "r²SCAN+U single point with band energies, 2 runs (24 atoms, bands at 1 k-point, spin-polarised): 15 s (30 k-points) and 36 s (16 k-points) on 4 vCPUs.", "HSE06 single point, 3 runs (spin-polarised): from 33 s (24 atoms, 16 k-points) to 2.8 min (72 atoms, 4 k-points, cell with vacuum) on 16 vCPUs (AMD EPYC), summing to 5.6 min.", "Together these used 16 vCPU-hours.", "These runs were for 4 cuts of its faces together."]}}